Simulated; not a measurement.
{"formula": "NaCaRh4Ge4", "space_group": "P4/mmm", "property": "optical response and colour of a metal", "method": {"name": "r²SCAN", "program": "dft", "known_error": "In our tests on 21 metals, its reflectance near 633 nm missed the measured one by 4 percentage points in the median, but by 19 to 28 in copper, TiN and AuAl₂, and in an earlier test by 38 in VN."}, "notes": ["The spectrum is that of independent particles, without local fields or spin–orbit coupling. The free electrons' damping isn't calculated, but taken as 0.1 eV. The transitions between bands are smeared by 0.1 eV, and their lifetimes, which would smooth peaks and dips, are left out.", "A reflectance is a flat surface's at normal incidence, and the colour is that of its mirror reflection in daylight. They and ε are means over polarisations. The film is free-standing and has that mean ε, and the sunlight is AM1.5G. The sphere is far smaller than the wavelength, and a value for a range is a mean over photon energy. The dip is the lowest clear local minimum from 390 to 750 nm, and its place is only rough.", "The lowest plasmon is taken as the first energy at which ε₁ rises through zero with an ε₂ under 2, or under 5 if that zero is sharp. The strongest peak of energy loss can lie far higher. Over 8 eV ε₁ often grazes zero, so the plasmon can be many eV wide, and another zero could have counted. Its energy hasn't been tested against measurement."], "values": {"unscreened_plasma_energy_of_free_electrons_eV": 4.18, "least_unscreened_plasma_energy_over_polarisations_eV": 3.82, "polarisation_of_plasmon_and_onset": "along c", "lowest_plasmon_eV": 14.9, "interband_onset_eV": null, "reflectance_percent": {"450 nm": 45, "550 nm": 48, "633 nm": 53, "650 nm": 52}, "permittivity_at_633_nm": {"ε1": 1.7, "ε2": 20}, "dip_in_reflectance": {"wavelength_nm": 410, "reflectance_percent": 37}, "interband_ε2": {"0.5 eV": 29, "0.75 eV": 27, "1 eV": 17, "1.25 eV": 14, "1.5 eV": 13, "2 eV": 20, "3 eV": 9.3, "5 eV": 5.7}, "colour_CIELAB": {"L*": 75, "a*": 2, "b*": 5, "C*": 6}, "sunlight_absorbed_by_an_opaque_piece_percent": 47, "daylight_through_a_10_nm_film_percent": 29, "width_of_hyperbolic_range_eV": 0.0, "absorption_of_a_small_sphere_in_water_um2_per_um3": {"400 to 700 nm": 19, "700 to 1350 nm": 7.3}, "mean_interband_ε2_from_800_to_2500_nm": 19}, "structure": {"cell": {"a": 4.133, "c": 10.393}, "sites": [["Na", "1a", 0, 0, 0], ["Ca", "1d", 0.5, 0.5, 0.5], ["Rh", "4i", 0, 0.5, 0.2511], ["Ge", "2g", 0, 0, 0.3728], ["Ge", "2h", 0.5, 0.5, 0.1267]], "relaxed_in": "r²SCAN", "starting_structure": "a calculated one, made by putting other elements into a structure from the Materials Project or the Crystallography Open Database and relaxing it with the learned potential PET-OMat"}, "ground_state": {"method": "r²SCAN", "program": "dft", "energy_above_hull_meV_per_atom": 3, "magnetic_order": "none"}, "notes_on_the_results": {"notes": ["The free electrons' plasma energy is 4.18 eV (3.8 across c and 4.8 along c). The plasmon is given for light polarised along c, where the crystal conducts best. That polarisation's ε₁ first rises through zero at 2.27 eV, but with an ε₂ of 7.9 that is too damped to count as a plasmon. The lowest zero that is sharp, or has little loss, is the plasmon at 14.90 eV.", "Up to 8 eV, the mean ε₂ of the transitions between bands has a local peak of 20 at 1.9 eV. For light polarised along c, the ε₂ of the transitions between bands is already over 1 at 0.3 eV, the lowest energy that is looked at, so no onset is given. A clear window, in which it stays under 1 just above the plasmon, is looked for only where the plasmon lies under 5 eV.", "At 633 nm, by axis, ε is 3.4 + 26i across c and −1.8 + 9.9i along c. Depending on the polarisation, it reflects 56% across c and 46% along c, a contrast of 10 points.", "The absorption of a small sphere of it in water has no strong, clear peak between 0.5 and 5 eV, but rises to 71 μm² per μm³ by 5 eV. The sphere's plasmon needs ε₁ near −3.5 and a small ε₂.", "From 3.36 eV to 5.31 eV, ε₁ is negative for one polarisation and positive for another, and that is the widest of several such stretches. But to count as hyperbolic it has to be larger in size than ε₂ in both, and no such range is 0.05 eV wide. Within that stretch it comes nearest at 3.81 eV, where ε is −3.7 + 11i across c and 3.8 + 11i along c."]}, "run_times": {"this_property": ["r²SCAN single point with independent-particle optics (10 atoms, 384 k-points, 192-point k-mesh for the optics, 152 bands, k·p interpolation between the k-points): 1.9 min on 4 vCPUs (Intel Xeon)."]}}